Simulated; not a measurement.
{"formula": "NaMgNiAtO6", "space_group": "P312", "property": "relaxed structure and formation energy", "method": {"name": "r²SCAN+U (U = 2.4 eV on Ni)", "program": "our DFT code", "known_error": "On oxides and halides with a U in our tests, it missed measured formation enthalpies by 0.03 eV per atom and volumes by 1% on average."}, "notes": ["DFT took every step of the relaxation. No distortion of lower symmetry was looked for, except any that an order of spins or orbitals brings, so the crystal may be unstable against one.", "The values with spin–orbit coupling rest on a further run, with no atom moved and the spins started along c. All the others leave it out. In our tests on six compounds, our DFT code and VASP differed by 0.01 eV per atom on average in the coupling's effect on the formation energy.", "The hull is built from a list of measured and predicted phases of these elements, in the same method. Most of those were relaxed by a learned potential and then loosely by DFT, which in a few left the potential's cell as it was.", "The energies of the metals with a U, and of O₂, F₂ and Cl₂, each have a shift that is fitted to measured formation enthalpies.", "Nearly all the compounds of At from which the hull is built are copies of like elements' compounds, so a missing competing phase is likelier than usual.", "Spin–orbit coupling, left out unless a result names it, is strong in At. In our r²SCAN tests it raised four astatides' formation energies by 0.2 eV per At atom, lowered KAtF₄'s by as much, and narrowed the astatides' gaps by up to 0.9 eV.", "Astatine has no stable isotope, so this crystal is radioactive.", "Its gap is called direct or indirect in the zone of the magnetic cell, which is twice as large as the crystal's primitive cell and folds its bands.", "In our tests on oxides of divalent Mn or Ni, the gap in r²SCAN with a U was mostly too narrow, by up to 1.8 eV.", "r²SCAN+U can choose the wrong magnetic order, or give one to a crystal that really has none."], "values": {"formation_energy_eV_per_atom": -1.268, "energy_above_hull_meV_per_atom": 108, "band_gap_eV": 1.27, "gap_is_direct": false, "least_direct_gap_eV": 1.31, "density_g_per_cm3": 4.87, "volume_Å3_per_atom": 14.05, "magnetic_order": "antiferromagnetic", "kind_of_order_is_decided_in_this_method": true, "net_moment_μB_per_formula_unit": 0.0, "formation_energy_with_spin_orbit_eV_per_atom": -1.194, "band_gap_with_spin_orbit_eV": 1.3, "dimensions_of_bonding": 3, "is_polar": false, "nearest_neighbours_Å": {"At–O": 2.01, "Mg–O": 2.07, "Ni–O": 2.09, "Na–O": 2.56}, "neighbours": {"Na": "6 O at 2.56 Å", "Mg": "6 O at 2.07 Å [MgO₆ octahedron, angles 82 to 96°]", "Ni": "6 O at 2.09 Å [NiO₆ octahedron, angles 82 to 96°]", "At": "6 O at 2.01 Å", "O": "1 At at 2.01 Å, 1 Mg at 2.07 Å, 1 Ni at 2.09 Å and 1 Na at 2.56 Å"}, "shortest_distances_of_other_pairs_Å": {"Na–Mg": 2.9, "Mg–Ni": 3.05}, "lowest_mixture_of_other_formulas": [{"formula": "NaAtO3", "space_group": "Pnma", "share_of_atoms": 0.5, "formation_energy_eV_per_atom": -1.013, "structure_is_by_analogy": true}, {"formula": "Mg4Ni3O8", "space_group": "I4/mmm", "share_of_atoms": 0.375, "formation_energy_eV_per_atom": -2.152, "structure_is_from": "our own calculations"}, {"formula": "O2", "share_of_atoms": 0.071}, {"formula": "Ni7O8", "space_group": "Fm-3m", "share_of_atoms": 0.054, "formation_energy_eV_per_atom": -1.166, "structure_is_from": "our own calculations"}], "energy_above_that_mixture_meV_per_atom": 108}, "structure": {"cell": {"a": 5.286, "c": 5.807}, "sites": [["Na", "1a", 0, 0, 0], ["Mg", "1b", 0, 0, 0.5], ["Ni", "1d", "1/3", "2/3", 0.5], ["At", "1f", "2/3", "1/3", 0.5], ["O", "6l", 0.3429, 0.0115, 0.6828]], "relaxed_in": "r²SCAN+U (U = 2.4 eV on Ni)", "before_relaxation": {"source": "a guess, made by putting other elements into another crystal's structure, with its cell estimated from like compounds, by learned potentials and a fit to DFT's volumes", "space_group": "P312", "cell": {"a": 5.245, "c": 5.777}, "sites": [["Na", "1a", 0, 0, 0], ["Mg", "1b", 0, 0, 0.5], ["Ni", "1d", "1/3", "2/3", 0.5], ["At", "1f", "2/3", "1/3", 0.5], ["O", "6l", 0.3581, 0.0266, 0.6796]]}}, "notes_on_the_results": {"notes": ["The lowest orders that were compared lie within 1 meV per magnetic atom of each other, so in this method the crystal would order only below about 10 K, if at all, unless other pairs of spins couple more strongly.", "Through its 6 O, Na shares faces with 2 Mg, and corners with 6 Ni and 6 At. Through its 6 O, Mg shares faces with 2 Na, and edges with 3 Ni and 3 At. Through its 6 O, Ni shares edges with 3 Mg and 3 At, and corners with 6 Na. Through its 6 O, At shares edges with 3 Mg and 3 Ni, and corners with 6 Na.", "The formation energy is relative to bcc Na, hcp Mg, Ni's fitted energy, solid At₂ (a calculated form, as the solid has never been made) and O₂'s fitted energy.", "Another structure of this formula, one built by analogy with a form of NaMgNiIO₆, in space group P1, lies 24 meV per atom above the crystal.", "The relaxed crystal is itself among the listed phases, one built by analogy with a form of NaMgNiIO₆.", "Occupations of the d shells' natural orbitals, out of 1 for each spin, with U = 2.4 eV on Ni: Ni, majority 1.00 × 3, 0.99 × 2 and minority 0.99 × 3, 0.15 × 2."]}, "run_times": {"relaxation_and_ground_state": ["Our DFT code, r²SCAN+U single point, 8 runs: from 22 s (10 atoms, 81 k-points, light settings) to 1.7 min (10 atoms, 384 k-points, spin-polarised) on 4 vCPUs (Intel Xeon), summing to 5.9 min.", "Our DFT code, r²SCAN+U single point, 3 runs (20 atoms, spin-polarised): from 11 s (48 k-points, light settings) to 31 s (192 k-points) on 16 vCPUs, summing to 63 s.", "Our DFT code, r²SCAN+U relaxation (10 atoms, 81 k-points, spin-polarised, 10 steps): 3.3 min on 4 vCPUs (Intel Xeon).", "Our DFT code, r²SCAN+U single point with band energies, 3 runs (20 atoms, spin-polarised): from 24 s (24 k-points, bands at 11 k-points) to 2.1 min (192 k-points, bands at 78 k-points) on 16 vCPUs (Intel Xeon), summing to 3.5 min.", "Our DFT code, r²SCAN+U+SOC single point with band energies (20 atoms, 24 k-points, bands at 11 k-points): 1.9 min on 16 vCPUs (Intel Xeon).", "Together these used 2.3 vCPU-hours."]}}